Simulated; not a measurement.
{"formula": "In2AsP", "space_group": "R3m", "property": "point defect", "of": {"defect": "P on In's site", "site": ["In", "3a", 0, 0, 0]}, "method": {"name": "DD-RSH-CAM supercell at one k-point, with the atoms held where r²SCAN+rVV10 left them after a search in PBEsol, and corrected for its size", "program": "VASP 6.6.1, with our DFT code for the band gap and the permittivities, and pydefect 0.10.1 for the correction", "known_error": "This sort of defect wasn't checked systematically, but donors' levels deeper than 0.1 eV were 0.4 eV from measured ones on average, and anion vacancies' 0.2 eV."}, "notes": ["Only the nearest neighbours are listed, so longer bonds may be left out.", "A shallow level's depth isn't the hybrid's own, since the model takes its mass and permittivity from the study in r²SCAN."], "caution": "Some of these results are doubtful; see the notes after them.", "structure": {"cell": {"a": 4.23, "c": 20.728}, "sites": [["In", "3a", 0, 0, 0], ["In", "3a", 0, 0, 0.4955], ["As", "3a", 0, 0, 0.6224], ["P", "3a", 0, 0, 0.1231]], "relaxed_in": "r²SCAN+rVV10", "starting_structure": "a calculated one from the Alexandria database"}, "values": {"host_band_gap_eV": 0.87, "stable_charges": [2, 1, 0], "transition_levels": [{"charges": "+2/+1", "above_valence_band_eV": 0.85, "below_conduction_band_eV": 0.02, "kind": "shallow donor"}, {"charges": "+1/0", "above_valence_band_eV": 0.87, "below_conduction_band_eV": 0.0, "kind": "shallow donor"}]}, "ground_state": {"method": "r²SCAN+rVV10", "program": "our DFT code", "energy_above_hull_meV_per_atom": 6, "magnetic_order": "none"}, "notes_on_the_results": {"notes": ["Charges from +2 to −2 were calculated, in a supercell of 48 atoms whose images lie 11.2 Å apart. There, at one mean-value k-point, away from Γ, VASP relaxed 21 defect structures with PBEsol, and then, with r²SCAN+rVV10, the best at each charge that the defect held. A relaxation stops, often at its first step in the second functional, once it is predicted to gain under 4 meV more in the first or 8 meV in the second, and that gain is counted. One that runs out of steps may have up to 50 meV left. The size correction (after Kumagai and Oba) uses a static permittivity of 13.9 to 14.0 by axis. Across a direct gap of only 0.54 eV that permittivity may be too large, and so the correction too small. Of two sites it is on the one that is lowest at a charge of +2, by 0.50 eV in PBEsol. Its other charges were started only there, and on another site its levels may differ.", "VASP then ran DD-RSH-CAM on three of the defect's structures and on the perfect cell, with the atoms held. Those are the states that were stable in r²SCAN or might become so, and the hybrid hasn't tested any other charge. The valence-band top is the perfect cell's highest level, moved by r²SCAN's step from its k-point to the true top, and the gap of 0.9 eV is DD-RSH-CAM's by our DFT code. DD-RSH-CAM's share of exact exchange falls from 100% at short range to 9% at long range, which is the inverse of the crystal's electronic permittivity, and is half way between at 0.4 Å.", "As the Fermi level rises through the gap, the defect's charge goes from +2 to +1, then 0. (+2/+1) is shallow: no deeper state of its electron was found, and a hydrogen-like model with a calculated band mass of 0.069 free-electron masses binds it by roughly 0.019 eV. (+1/0) is shallow: no deeper state of its electron was found, and a hydrogen-like model with a calculated band mass of 0.069 free-electron masses binds it by under 0.01 eV. No negative state was found to be stable in the gap.", "Counting from the valence-band top, the study from r²SCAN+rVV10's energies, in HSE06's gap of 0.8 eV, has (+2/+1) at 0.73 eV; (+1/0) at 0.79 eV. That puts (+2/+1) 0.10 eV and (+1/0) 0.04 eV below HSE06's conduction-band bottom.", "At a charge of +2, it has 1 P at 2.23 Å and 3 As at 2.37 Å, where In had 1 P at 2.55 Å and 3 As at 2.61 Å.", "Another form of this crystal is 4 meV per atom lower, so this one may be unstable to a distortion that this supercell can't hold.", "The remaining notes are on the crystal's structure and ground state.", "At its size, the gap in r²SCAN+rVV10 is typically 20 to 40% too narrow, by our tests, and can be under half the real one."]}, "run_times": {"this_property": ["Our DFT code, r²SCAN DFPT permittivity and Born charges with their ground state (4 atoms, 392 k-points, further k-points of its own for the field's response): 36 s on 16 vCPUs (AMD EPYC).", "Our DFT code, RPA@r²SCAN dielectric matrix at one q-point with its ground state (4 atoms, 4 k-points, 961 empty bands, 150 eV screening cutoff): 8 s on 16 vCPUs (AMD EPYC).", "Our DFT code, DD-RSH-CAM single point (4 atoms, 196 k-points): 30 s on 16 vCPUs (AMD EPYC).", "Our DFT code, DD-RSH-CAM's screened stand-in single point with band energies (4 atoms, 196 k-points, bands at 2 k-points): 56 s on 16 vCPUs (AMD EPYC).", "Our DFT code, r²SCAN single point, 2 runs (4 atoms): 6 s (108 k-points) and 7 s (392 k-points) on 4 vCPUs (AMD EPYC).", "Our DFT code, r²SCAN single point with band energies, 5 runs (4 atoms): from 6 s (242 k-points, bands at 19 k-points) to 13 s (242 k-points, bands at 150 k-points) on 4 vCPUs (AMD EPYC), summing to 38 s.", "Our DFT code, HSE06 single point with band energies (4 atoms, 196 k-points, bands at 2 k-points): 26 s on 16 vCPUs (AMD EPYC).", "Our DFT code, r²SCAN DFPT Γ-point phonons, permittivity and Born charges with their ground state (4 atoms, 392 k-points, further k-points of its own for the field's response): 47 s on 16 vCPUs (AMD EPYC).", "pydefect, finite-size charge corrections, 21 runs: 2 to 4 s each on 4 vCPUs (AMD EPYC), summing to 53 s.", "Its runs, timed or not, include those on the perfect crystal, and the semilocal search for the defect's structures."]}}